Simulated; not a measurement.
{"formula": "GeAsSe", "space_group": "Pnna", "property": "a dopant's or impurity's charge states, levels and formation energy", "of": {"defect": "Sb on Se's site"}, "series": ["Guests on Se's site in GeAsSe (Pnna)", "Sb on Se's site in different crystals"], "results": {"r²SCAN+rVV10": {"method": {"name": "r²SCAN+rVV10 supercell at one k-point, searched from several starting structures in PBEsol, corrected for its size, and set against HSE06's band edges, with the energies of the states that are stable or nearly so from a larger supercell of 96 atoms", "program": "VASP 6.6.1 for the supercells and the alignment of the band edges, and our DFT code for the host's permittivities, gap in HSE06 and competing phases, with our own scripts for the search, the relaxations and the size correction", "known_error": "As it's run here, 23 levels of single acceptors were 0.20 eV from measured ones on average, or 48% of their mean depth, and mostly too deep. It gave no value for 1 more, which may be the harder ones. The tests of the method as it's run here weren't blind: the calculation, and our rules for which values count, were refined after results on those cases had been seen, though nothing was fitted to them. With earlier builds and no larger supercell, a blind test missed our pass mark on 15 acceptors, whose depths were 0.20 eV from measured ones on average (75% of the mean depth), and mostly too large. Formation energies were checked only for 8 interstitial 3d metals in Si, and were 0.43 eV (16%) from measured ones on average, and mostly too low.", "formation_energies": "They are VASP's, all shifted by under 0.01 eV, which is our DFT code's difference from it on single points at a charge of 0, each with its own elements. That is because VASP's PAW files here are lighter."}, "values": {"host_band_gap_in_HSE06_eV": 2.27, "stable_charges": [1, 0, -1], "transition_levels": [{"charges": "+1/0", "above_valence_band_eV": 0.56, "below_conduction_band_eV": 1.7}, {"charges": "0/-1", "above_valence_band_eV": 1.35, "below_conduction_band_eV": 0.92}], "formation_energy_with_fermi_level_at_valence_band_top_eV": {"+1": 0.51, "0": 1.08, "-1": 2.43}, "formation_energy_with_fermi_level_in_mid_gap_eV": 1.08, "growth_for_these_energies": {"favours_the_defect": "most", "chemical_potentials_from_elements_at_0_K_eV": {"Sb": 0.0, "Se": -0.5}, "in_equilibrium_with": ["elemental Sb", "solid GeAs from the Materials Project"]}, "unpaired_electrons": {"+1": 0, "0": 1, "-1": 0}, "capture_of_a_carrier": {"charge_before": -1, "captures": "hole", "zero_phonon_line_eV": 1.35, "relaxation_energy_eV": 0.13, "mean_phonon_energy_meV": 24, "huang_rhys_factor": 5.4, "classical_barrier_to_nonradiative_capture_eV": 2.84, "emission_peak_if_radiative_eV": 1.22, "emission_width_at_300_K_eV": 0.2}}, "bader_charges": {"method": "Bader's partition of r²SCAN+rVV10's density in our DFT code, on VASP's structures and spins, in units of e. They are usually much smaller than formal charges.", "by_the_cell's_charge": {"+1": {"guest": 0.41, "atom_that_it_replaces": -0.55, "nearest_neighbours": [{"element": "Ge", "count": 2, "mean_charge": 0.43, "in_the_perfect_crystal": 0.71}, {"element": "As", "count": 1, "mean_charge": -0.3, "in_the_perfect_crystal": -0.15}]}, "0": {"guest": 0.22, "atom_that_it_replaces": -0.55, "nearest_neighbours": [{"element": "Ge", "count": 2, "mean_charge": 0.42, "in_the_perfect_crystal": 0.71}]}, "−1": {"guest": 0.0, "atom_that_it_replaces": -0.55, "nearest_neighbours": [{"element": "Ge", "count": 2, "mean_charge": 0.4, "in_the_perfect_crystal": 0.71}]}}}, "second_code": {"method": "Our DFT code repeated the stable states in r²SCAN+rVV10 as single points on VASP's structures and spins, with its own PAW files and its own energies of the elements. It then searched each for a lower electronic state, with the spin free and the atoms held. The structures, the band edges, any change in a larger supercell and any hydrogen-like estimate are taken from the first calculation, so those aren't checked.", "levels_above_valence_band": {"(+1/0)": {"VASP_eV": 0.56, "dft_eV": 0.57, "difference_as_percent_of_the_gap": 0.3}, "(0/−1)": {"VASP_eV": 1.35, "dft_eV": 1.36, "difference_as_percent_of_the_gap": 0.4}}, "formation_energy_from_the_elements_in_mid_gap": {"VASP_eV": 1.58, "dft_eV": 1.58, "difference_as_percent": -0.1}, "search_by_charge": {"+1": "It found no state more than 0.05 eV lower.", "0": "It found no state more than 0.05 eV lower.", "−1": "It found no state more than 0.05 eV lower."}}, "g0w0": {"method": "Our DFT code ran G₀W₀ from r²SCAN, without spin–orbit coupling, on the host's own cell, with a k-mesh of 3×2×2, and on the defect's closed shells, with the supercell's 48 sites and one k-point. A closed shell's quasiparticle gives the level with the atoms held, and our own code corrects that for the cell's size, taking its charge as a point. VASP's energy of the relaxation that follows is added where an electron leaves, and subtracted where one arrives. A level that takes several electrons at once is the mean of its steps. These levels weren't converged in the cell's size or checked against measurements, and a d or f level can depend strongly on the functional from which G₀W₀ starts.", "host's_gap_eV": 2.42, "levels": {"(+1/0)": {"r²SCAN+rVV10's_level_as_percent_of_HSE06's_gap": 25, "G₀W₀'s_level_above_its_valence_band_eV": 0.68, "as_percent_of_its_gap": 28, "steps": [{"from_charge": 1, "to_charge": 0, "G₀W₀'s_level_with_the_atoms_held_eV": 1.38, "r²SCAN+rVV10's_relaxation_energy_eV": 0.61, "change_in_a_larger_supercell_eV": -0.09}]}, "(0/−1)": {"r²SCAN+rVV10's_level_as_percent_of_HSE06's_gap": 59, "G₀W₀'s_level_above_its_valence_band_eV": 1.46, "as_percent_of_its_gap": 60, "steps": [{"from_charge": -1, "to_charge": 0, "G₀W₀'s_level_with_the_atoms_held_eV": 1.27, "r²SCAN+rVV10's_relaxation_energy_eV": 0.13, "change_in_a_larger_supercell_eV": 0.06}]}}}}, "HSE06": {"method": {"name": "HSE06 supercell at one k-point, with the atoms relaxed from where r²SCAN+rVV10 left them after a search in PBEsol, and corrected for its size, with r²SCAN+rVV10's changes of energy in a larger supercell of 96 atoms", "program": "Our DFT code, after the semilocal runs in VASP 6.6.1, with our own scripts for the search, the relaxations and the size correction", "known_error": "As it's run here, 22 levels of single acceptors were 0.12 eV from measured ones on average, or 29% of their mean depth. It gave no value for 2 more, which may be the harder ones. The tests of the method as it's run here weren't blind: the calculation, and our rules for which values count, were refined after results on those cases had been seen, though nothing was fitted to them."}, "values": {"host_band_gap_eV": 2.29, "stable_charges": [1, 0, -1], "transition_levels": [{"charges": "+1/0", "above_valence_band_eV": 0.68, "below_conduction_band_eV": 1.61}, {"charges": "0/-1", "above_valence_band_eV": 1.41, "below_conduction_band_eV": 0.88}], "capture_of_a_carrier": {"charge_before": -1, "captures": "hole", "zero_phonon_line_eV": 1.41, "relaxation_energy_eV": 0.15, "mean_phonon_energy_meV": 25, "huang_rhys_factor": 6.0, "classical_barrier_to_nonradiative_capture_eV": 2.7, "emission_peak_if_radiative_eV": 1.26, "emission_width_at_300_K_eV": 0.21}}}, "DD-RSH-CAM": {"method": {"name": "DD-RSH-CAM supercell at one k-point, with the atoms relaxed from where r²SCAN+rVV10 left them after a search in PBEsol, and corrected for its size, with r²SCAN+rVV10's changes of energy in a larger supercell of 96 atoms", "program": "Our DFT code, after the semilocal runs in VASP 6.6.1, with our own scripts for the search, the relaxations and the size correction", "known_error": "As it's run here, 20 levels of single acceptors were 0.53 eV from measured ones on average, or 122% of their mean depth, and mostly too deep. We count that as a miss. It gave no value for 4 more, which may be the harder ones. The tests of the method as it's run here weren't blind: the calculation, and our rules for which values count, were refined after results on those cases had been seen, though nothing was fitted to them."}, "values": {"host_band_gap_eV": 2.46, "stable_charges": [1, 0, -1], "transition_levels": [{"charges": "+1/0", "above_valence_band_eV": 0.77, "below_conduction_band_eV": 1.69}, {"charges": "0/-1", "above_valence_band_eV": 1.46, "below_conduction_band_eV": 1.0}], "capture_of_a_carrier": {"charge_before": -1, "captures": "hole", "zero_phonon_line_eV": 1.46, "relaxation_energy_eV": 0.14, "mean_phonon_energy_meV": 24, "huang_rhys_factor": 5.9, "classical_barrier_to_nonradiative_capture_eV": 2.99, "emission_peak_if_radiative_eV": 1.31, "emission_width_at_300_K_eV": 0.21}}}}, "agreement": "The functionals r²SCAN+rVV10, HSE06 and DD-RSH-CAM agree that this defect can turn positive (a donor level) or negative (an acceptor level), and that it is stable at a charge of +1, 0 and −1. A level counts here however deep it is, and needn't dope the crystal. Of the levels that can be compared, (+1/0) differs most: r²SCAN+rVV10, HSE06 and DD-RSH-CAM put it 25%, 30% and 31% of the way up their gaps, and differ by 6% of the gap. These results aren't independent: the hybrids start from r²SCAN+rVV10's structures and spins, or from each other's, and try no other charge, and r²SCAN+rVV10 takes HSE06's band edges.", "formation_energy_from_the_elements_in_mid_gap": {"about": "The guest comes from its element at 0 K, and any atom that it replaces returns to its own, so no compound limits their chemical potentials. The Fermi level is in the middle of HSE06's gap, and each method has its own lowest charge there. The elements have r²SCAN's structures and magnetic orders in each method, but for weak moments and moves worth under 0.05 eV, and any change that r²SCAN found in a larger supercell is added in each. Unless it's noted otherwise, the r²SCAN and rev-vdW-DF2 values are VASP's, shifted by our DFT code's difference from it on single points in r²SCAN. The HSE06 value comes from the same code and supercells as its levels, with no dispersion forces. The rev-vdW-DF2 value comes from single points in VASP on r²SCAN's structures and spins, at each charge within 0.5 eV of the lowest in r²SCAN. HSE06's and rev-vdW-DF2's formation energies haven't been checked against measurements.", "r²SCAN+rVV10": {"program": "VASP, shifted towards our DFT code", "charge": 0, "energy_eV": 1.58}, "HSE06": {"program": "our DFT code", "charge": 0, "energy_eV": 1.65, "by_charge_with_fermi_level_at_valence_band_top_eV": {"+1": 0.96, "0": 1.65, "−1": 3.05}}, "rev-vdW-DF2": {"program": "VASP, shifted towards our DFT code", "charge": 0, "energy_eV": 1.42}, "agreement": {"on_the_sign": "they agree", "spread_eV": 0.23, "spread_as_percent_of_the_mean_size": 15}}, "explaining_quantities": {"about": "These are for the first supercell, and the charges that came out stable, except those whose energy is only an estimate. Each functional relaxes from the last one's structure, and stops once it's predicted to gain under 8 meV more (16 in r²SCAN, after its first step), so distances may be a few hundredths of an Å off its own minimum, or still the last one's. One k-point can split bonds that should be equal, by as much as 6% for a soft centre in a narrow gap, and so a splitting of that size doesn't show a real distortion. A guest's move off its site may be false too. Orbitals are Kohn–Sham ones at the supercell's one k-point, which misses the band edges, and count from that functional's own valence-band top with no correction for the cell's charge, so they aren't transition levels. The nearest atoms needn't all be bonded.", "host_band_edges_on_r²SCAN+rVV10's_structure_with_the_mean_potentials_aligned": {"r²SCAN+rVV10": {"valence_band_top_eV": 0.0, "conduction_band_bottom_eV": 1.8}, "HSE06": {"valence_band_top_eV": -0.23, "conduction_band_bottom_eV": 2.04}}, "host_static_permittivity_in_r²SCAN_principal_values": [7.4, 12.0, 12.9], "r²SCAN+rVV10": {"moments_and_shares": "within VASP's atomic spheres", "nearest_atoms_of_the_replaced_atom_Å": {"Ge": [2.36, 2.39]}, "by_charge": {"+1": {"nearest_atoms_Å": {"Ge": [2.68, 2.7], "As": [2.78], "Se": [3.34]}, "guest_off_its_site_Å": 0.74, "largest_move_of_a_host_atom_Å": 0.8, "the_cell's_moment_μB": 0, "highest_filled_orbital": {"eV": -0.03, "percent_on_the_guest": 7}, "lowest_empty_orbital": {"eV": 1.06, "percent_on_the_guest": 24}}, "0": {"nearest_atoms_Å": {"Ge": [2.61, 2.63]}, "guest_off_its_site_Å": 0.39, "largest_move_of_a_host_atom_Å": 0.21, "the_cell's_moment_μB": 1, "moment_on_the_guest_μB": 0.26, "highest_filled_orbital": {"eV": 0.3, "percent_on_the_guest": 32}, "lowest_empty_orbital": {"eV": 1.06, "percent_on_the_guest": 38}}, "-1": {"nearest_atoms_Å": {"Ge": [2.56, 2.58]}, "guest_off_its_site_Å": 0.35, "largest_move_of_a_host_atom_Å": 0.15, "the_cell's_moment_μB": 0, "highest_filled_orbital": {"eV": 0.88, "percent_on_the_guest": 38}, "lowest_empty_orbital": {"eV": 1.98, "percent_on_the_guest": 0}}}}, "HSE06": {"moments_and_shares": "Hirshfeld's and Voronoi's, in our DFT code", "nearest_atoms_of_the_replaced_atom_Å": {"Ge": [2.36, 2.38]}, "by_charge": {"+1": {"nearest_atoms_Å": {"Ge": [2.68, 2.7], "As": [2.77], "Se": [3.34]}, "guest_off_its_site_Å": 0.75, "largest_move_of_a_host_atom_Å": 0.82, "the_cell's_moment_μB": 0, "highest_filled_orbital": {"eV": -0.04, "percent_on_the_guest": 9}, "lowest_empty_orbital": {"eV": 1.6, "percent_on_the_guest": 24}}, "0": {"nearest_atoms_Å": {"Ge": [2.6, 2.61]}, "guest_off_its_site_Å": 0.38, "largest_move_of_a_host_atom_Å": 0.2, "the_cell's_moment_μB": 1, "moment_on_the_guest_μB": 0.54, "highest_filled_orbital": {"eV": 0.37, "percent_on_the_guest": 36}, "lowest_empty_orbital": {"eV": 1.49, "percent_on_the_guest": 41}}, "-1": {"nearest_atoms_Å": {"Ge": [2.56, 2.56]}, "guest_off_its_site_Å": 0.35, "largest_move_of_a_host_atom_Å": 0.14, "the_cell's_moment_μB": 0, "highest_filled_orbital": {"eV": 0.99, "percent_on_the_guest": 41}, "lowest_empty_orbital": {"eV": 2.49, "percent_on_the_guest": 1}}}}, "DD-RSH-CAM": {"moments_and_shares": "Hirshfeld's and Voronoi's, in our DFT code", "nearest_atoms_of_the_replaced_atom_Å": {"Ge": [2.36, 2.38]}, "by_charge": {"+1": {"nearest_atoms_Å": {"Ge": [2.68, 2.7], "As": [2.78], "Se": [3.34]}, "guest_off_its_site_Å": 0.75, "largest_move_of_a_host_atom_Å": 0.82, "the_cell's_moment_μB": 0, "highest_filled_orbital": {"eV": -0.04, "percent_on_the_guest": 9}, "lowest_empty_orbital": {"eV": 1.72, "percent_on_the_guest": 24}}, "0": {"nearest_atoms_Å": {"Ge": [2.6, 2.62]}, "guest_off_its_site_Å": 0.39, "largest_move_of_a_host_atom_Å": 0.2, "the_cell's_moment_μB": 1, "moment_on_the_guest_μB": 0.53, "highest_filled_orbital": {"eV": 0.38, "percent_on_the_guest": 36}, "lowest_empty_orbital": {"eV": 1.6, "percent_on_the_guest": 41}}, "-1": {"nearest_atoms_Å": {"Ge": [2.57, 2.57]}, "guest_off_its_site_Å": 0.36, "largest_move_of_a_host_atom_Å": 0.15, "the_cell's_moment_μB": 0, "highest_filled_orbital": {"eV": 0.98, "percent_on_the_guest": 41}, "lowest_empty_orbital": {"eV": 2.64, "percent_on_the_guest": 1}}}}}, "structure": {"host": {"relaxed_in": "r²SCAN+rVV10", "relaxed_by": "our DFT code", "cell": {"a": 5.086, "b": 10.189, "c": 11.909}, "sites": [["Ge", "4c", 0.25, 0, 0.2344], ["Ge", "4d", 0.7054, 0.25, 0.25], ["As", "8e", 0.0785, 0.5855, 0.8689], ["Se", "8e", 0.0714, 0.6565, 0.3899]], "starting_structure": "a measured one from the Crystallography Open Database"}, "defect_in_r²SCAN+rVV10": {"supercell_vectors_Å": [[10.172, 0.0, 0.0], [0.0, 10.189, 0.0], [0.0, 0.0, 11.909]], "the_16_nearest_atoms_from_the_guest_by_charge_Å": {"+1": [["Ge", 0.52, -2.03, -1.67], ["Ge", -1.94, 0.53, -1.8], ["As", 1.75, 1.85, -1.12], ["Se", 2.11, -0.39, 2.56], ["As", -0.46, 2.2, 2.71], ["As", -3.15, 2.13, -0.38], ["Se", 1.34, -3.69, -0.19], ["Ge", 0.04, 3.16, -2.35], ["Ge", 3.22, 0.26, -2.28], ["Se", -3.18, -0.52, 2.35], ["As", -1.34, 3.85, -0.4], ["Se", -0.92, 1.55, -3.72], ["Ge", 0.6, 0.53, 4.17], ["As", 2.14, -1.52, -3.5], ["Se", 4.35, -0.45, -0.3], ["As", -1.28, -2.96, -3.12]], "0": [["Ge", 0.76, -1.81, -1.72], ["Ge", -1.63, 0.73, -1.93], ["As", 2.26, 2.26, -0.64], ["Se", 2.42, -0.16, 2.43], ["As", -0.16, 2.46, 2.63], ["Se", -2.8, -0.22, 2.34], ["As", -2.8, 2.39, -0.57], ["Se", 1.66, -3.44, -0.27], ["Ge", 0.63, 3.27, -2.2], ["Se", -0.29, 1.69, -3.68], ["Ge", 3.48, 0.68, -2.07], ["Se", -0.91, -3.36, 2.34], ["Ge", 0.93, 0.78, 4.06], ["As", -1.0, 4.11, -0.52], ["As", 2.42, -1.06, -3.42], ["As", -0.92, -2.71, -3.31]], "-1": [["Ge", 0.81, -1.74, -1.7], ["Ge", -1.52, 0.74, -1.95], ["As", 2.35, 2.3, -0.52], ["Se", 2.45, -0.16, 2.39], ["Se", -2.71, -0.15, 2.32], ["As", -0.1, 2.49, 2.6], ["As", -2.73, 2.41, -0.61], ["Se", 1.73, -3.41, -0.28], ["Ge", 0.75, 3.25, -2.14], ["Se", -0.21, 1.75, -3.69], ["Ge", 3.53, 0.73, -2.0], ["Se", -0.85, -3.35, 2.35], ["Ge", 0.99, 0.8, 4.02], ["As", -0.95, 4.13, -0.55], ["As", 2.5, -1.01, -3.39], ["As", -0.82, -2.66, -3.34]]}}}, "notes": {"on all the methods": ["Charges from +1 to −1 were calculated, in a supercell of 48 atoms whose images lie 10.2 Å apart. There, at one mean-value k-point, away from Γ, VASP relaxed 44 defect structures with PBEsol, and then, with r²SCAN+rVV10, the best at each charge that the defect held. A relaxation stops, often at its first step in the second functional, once it is predicted to gain under 4 meV more in the first or 8 meV in the second (16 after its first step), and that gain is counted. One that runs out of steps may have up to 50 meV left. The size correction (after Kumagai and Oba) uses a static permittivity of 7.4 to 12.9 by axis. Of the structures in PBEsol, 28 began from random distortions, at charges of +1, 0 and −1. Where PBEsol left other forms near the best there, the lowest few were relaxed in r²SCAN+rVV10 too. Last, three in PBEsol began from the best structure of a nearby charge. That stage found no clearly lower state that is counted. Since the first supercell's size can decide between close structures, three more of them, at charges of +1, 0 and −1, were relaxed in r²SCAN+rVV10 in a larger one too. No clearly lower state came of that.", "Only the nearest neighbours are listed, so longer bonds may be left out.", "Every value leaves out spin–orbit coupling, which in r²SCAN+rVV10 narrows the host's gap by 0.02 eV (1%).", "The host was relaxed with its symmetry kept. On a coarser k-mesh that both codes took, VASP's gap with the supercell's PAW files differs from our DFT code's in HSE06 by −0.019 eV (−0.8%), and in DD-RSH-CAM by −0.036 eV (−1.5%).", "DD-RSH-CAM's share of exact exchange comes from the electronic permittivity in r²SCAN, and wasn't made self-consistent. Fitted to the screening in the random-phase approximation on r²SCAN's bands, its inverse range is 1.19 Å⁻¹.", "The search can still miss a lower structure. In 91 settled defects of a random sample, twelve further random starting structures at each charge that they held lowered the least energy at some Fermi level by over 0.1 eV in 11, in r²SCAN's first supercell. The median of those falls was 0.4 eV (17% of the gap), and the largest 1.9 eV. Counting unstable charges too, 27 of 424 states fell by over 0.1 eV. This record's values include no such further random structures.", "To scale any error here, 0.1 eV is 4.4% of this crystal's gap in HSE06. The tests and other runs of ours that the methods' notes cite mostly used earlier builds of the programs."], "on r²SCAN+rVV10": ["Aligned by the mean electrostatic potential, HSE06's valence-band top lies 0.23 eV below r²SCAN+rVV10's, and its conduction-band bottom 0.24 eV above r²SCAN+rVV10's, whose gap is 1.80 eV with the supercell's settings. Unless it is said below, a deep level stays put while those edges move, so its depth changes by that edge's shift.", "With r²SCAN+rVV10, VASP also relaxed the states that are stable or nearly so in a larger supercell, of 96 atoms whose images lie 14.4 Å apart, and corrected them likewise. That changed their energies by +0.13 eV at +1, +0.04 eV at 0 and +0.10 eV at −1. The results include those changes, while the structures and the relaxation that follows a capture are the first cell's. Any other charge takes the change of the nearest one that was repeated. Counting from the valence-band top, the first cell alone gave (+1/0) at 0.65 eV; (0/−1) at 1.29 eV.", "At a charge of −1, it has 2 Ge at 2.57 Å, where Se had 2 Ge at 2.37 Å, and lies 0.3 Å off the site. At a charge of 0, with one unpaired electron and 50% of the atoms' spin on one Sb, it has 2 Ge at 2.61 to 2.63 Å, where Se had 2 Ge at 2.37 Å, and lies 0.4 Å off the site. At a charge of +1, it has 2 Ge at 2.69 Å and 1 As at 2.78 Å, where Se had 2 Ge at 2.37 Å, and lies 0.7 Å off the site, and one As atom has moved 0.8 Å off its site.", "At a charge of −1 the defect can capture a hole from the valence-band top, which frees 1.35 eV. The atoms then move, by 2.8 amu^½ Å in mass-weighted distance, and give 0.13 eV to phonons, so the emission peaks at 1.22 eV. Of that relaxation, 0.03 eV is the correction for the cell's size, mostly for the ions' polarisation beyond it. The motion and its forces are only those within the cell. By the forces that set off that motion, the phonons' mean energy is 24 meV, and so the Huang–Rhys factor is 5.4. That makes the band 0.13 eV wide at half its height in the cold, and 0.20 eV at 300 K. The two states' parabolas cross 2.8 eV up, which is the classical barrier to capture without light. Any error in HSE06's gap passes into these energies. Stiff modes rule the phonons' mean energy, so the Huang–Rhys factor is a lower bound. In our tests of an earlier version of this method in GaN, emission peaks were 0.15 to 0.9 eV too low, or 4 to 26% of its gap.", "The chemical potentials rest on energies at 0 K in r²SCAN+rVV10, by our DFT code, of the elements, the host and any competing phases, each relaxed within its symmetry and searched for lower magnetic states in small cells. Those phases were picked from lists of known and predicted crystals by earlier calculations and learned potentials' estimates, so one may have been missed. Unmeasured cells that seem to be only the host with a little of the guest weren't counted."], "on HSE06": ["Our DFT code then relaxed the perfect cell and three of the defect's structures in HSE06, on the same lattice but without dispersion forces. The perfect cell's atoms moved by up to 0.03 Å, which gained 0.04 eV, and the defect's structures were given the same moves beforehand. The valence-band top and the gap of 2.29 eV are HSE06's by our DFT code for the crystal's own cell, whose atoms were relaxed likewise, but on a k-mesh and with its symmetry kept. That widened the gap by 0.02 eV.", "At each structure's end our DFT code searched for a lower electronic state, with the net spin free. The atoms were held in that search, so it can miss a state that is lower only once they have moved. For the states that count it found none more than 0.03 eV lower.", "With r²SCAN+rVV10, VASP also relaxed the states that are stable or nearly so in a larger supercell, of 96 atoms whose images lie 14.4 Å apart, and corrected them likewise. That changed their energies by +0.13 eV at +1, +0.04 eV at 0 and +0.10 eV at −1. HSE06 wasn't run in that cell, and its energies at those charges are given the same changes. Any other charge takes the change of the nearest one that was repeated.", "As the Fermi level rises through the gap, the defect's charge goes from +1 to 0, then −1. (+1/0) lies 0.68 eV above the valence-band top and 1.61 eV below the conduction-band bottom. (0/−1) lies 1.41 eV above the valence-band top and 0.88 eV below the conduction-band bottom.", "Counting from the valence-band top, the study from r²SCAN+rVV10's energies, in HSE06's gap of 2.27 eV on r²SCAN's structure, has (+1/0) at 0.57 eV; (0/−1) at 1.35 eV.", "At a charge of −1, it has 2 Ge at 2.56 Å, where Se had 2 Ge at 2.36 Å, and lies 0.4 Å off the site. At a charge of 0, with one unpaired electron and 54% of the atoms' spin on one Sb, it has 2 Ge at 2.61 Å, where Se had 2 Ge at 2.36 Å, and lies 0.4 Å off the site. At a charge of +1, it has 2 Ge at 2.69 Å and 1 As at 2.77 Å, where Se had 2 Ge at 2.36 Å, and lies 0.8 Å off the site, and one As atom has moved 0.8 Å off its site.", "The defect's own relaxation in HSE06 gained 0.03 eV at +1, 0.03 eV at 0 and 0.02 eV at −1.", "At a charge of −1 the defect can capture a hole from the valence-band top, which frees 1.41 eV. The atoms then move, by 2.7 amu^½ Å in mass-weighted distance, and give 0.15 eV to phonons, so the emission peaks at 1.26 eV. Of that relaxation, 0.04 eV is the correction for the cell's size, mostly for the ions' polarisation beyond it. The motion and its forces are only those within the cell. By the forces that set off that motion, the phonons' mean energy is 25 meV, and so the Huang–Rhys factor is 6.0. That makes the band 0.14 eV wide at half its height in the cold, and 0.21 eV at 300 K. The two states' parabolas cross 2.7 eV up, which is the classical barrier to capture without light. Any error in HSE06's gap passes into these energies. Stiff modes rule the phonons' mean energy, so the Huang–Rhys factor is a lower bound. This hybrid's light, as it's calculated here, wasn't checked against measurement."], "on DD-RSH-CAM": ["Our DFT code then relaxed the perfect cell and three of the defect's structures in DD-RSH-CAM, on the same lattice but without dispersion forces. The perfect cell's atoms moved by up to 0.02 Å, which gained 0.03 eV, and the defect's structures were given the same moves beforehand. The valence-band top and the gap of 2.46 eV are DD-RSH-CAM's by our DFT code for the crystal's own cell, whose atoms were relaxed likewise, but on a k-mesh and with its symmetry kept. That widened the gap by 0.01 eV. DD-RSH-CAM's share of exact exchange falls from 100% at short range to 12% at long range, which is the inverse of the crystal's electronic permittivity, and is half way between at 0.4 Å.", "At each structure's end our DFT code searched for a lower electronic state, with the net spin free. The atoms were held in that search, so it can miss a state that is lower only once they have moved. For the states that count it found none more than 0.03 eV lower.", "With r²SCAN+rVV10, VASP also relaxed the states that are stable or nearly so in a larger supercell, of 96 atoms whose images lie 14.4 Å apart, and corrected them likewise. That changed their energies by +0.13 eV at +1, +0.04 eV at 0 and +0.10 eV at −1. DD-RSH-CAM wasn't run in that cell, and its energies at those charges are given the same changes. Any other charge takes the change of the nearest one that was repeated.", "As the Fermi level rises through the gap, the defect's charge goes from +1 to 0, then −1. (+1/0) lies 0.77 eV above the valence-band top and 1.69 eV below the conduction-band bottom. (0/−1) lies 1.46 eV above the valence-band top and 1.00 eV below the conduction-band bottom.", "Counting from the valence-band top, the study from r²SCAN+rVV10's energies, in HSE06's gap of 2.3 eV, has (+1/0) at 0.57 eV; (0/−1) at 1.35 eV. That puts (+1/0) 1.70 eV and (0/−1) 0.92 eV below HSE06's conduction-band bottom.", "At a charge of −1, it has 2 Ge at 2.57 Å, where Se had 2 Ge at 2.36 Å, and lies 0.4 Å off the site. At a charge of 0, with one unpaired electron and 53% of the atoms' spin on one Sb, it has 2 Ge at 2.61 Å, where Se had 2 Ge at 2.36 Å, and lies 0.4 Å off the site. At a charge of +1, it has 2 Ge at 2.69 Å and 1 As at 2.78 Å, where Se had 2 Ge at 2.36 Å, and lies 0.7 Å off the site, and one As atom has moved 0.8 Å off its site.", "The defect's own relaxation in DD-RSH-CAM gained 0.03 eV at +1, 0.02 eV at 0 and 0.02 eV at −1.", "At a charge of −1 the defect can capture a hole from the valence-band top, which frees 1.46 eV. The atoms then move, by 2.8 amu^½ Å in mass-weighted distance, and give 0.14 eV to phonons, so the emission peaks at 1.31 eV. Of that relaxation, 0.04 eV is the correction for the cell's size, mostly for the ions' polarisation beyond it. The motion and its forces are only those within the cell. By the forces that set off that motion, the phonons' mean energy is 24 meV, and so the Huang–Rhys factor is 5.9. That makes the band 0.14 eV wide at half its height in the cold, and 0.21 eV at 300 K. The two states' parabolas cross 3.0 eV up, which is the classical barrier to capture without light. Any error in DD-RSH-CAM's gap passes into these energies. Stiff modes rule the phonons' mean energy, so the Huang–Rhys factor is a lower bound. This hybrid's light, as it's calculated here, wasn't checked against measurement."]}, "run_times": ["HSE06 single point, with a search for lower states, in our DFT code, 2 runs (48 atoms): 125 to 215 s each on 8 vCPUs (AMD EPYC, Intel Xeon).", "HSE06 relaxation, with a search for lower states, in our DFT code, 4 runs (48 atoms): 120 to 412 s each on 8 vCPUs (AMD EPYC, Intel Xeon).", "HSE06 band edges of the host in our DFT code (24 atoms): 22 s on 16 vCPUs (AMD EPYC).", "HSE06 relaxation of the host's own cell in our DFT code (24 atoms): 262 s on 8 vCPUs (Intel Xeon).", "HSE06 band edges of the host in our DFT code (24 atoms): 145 s on 8 vCPUs (Intel Xeon).", "DD-RSH-CAM single point, with a search for lower states, in our DFT code, 2 runs (48 atoms): 179 to 518 s each on 8 vCPUs (AMD EPYC, Intel Xeon).", "DD-RSH-CAM relaxation, with a search for lower states, in our DFT code, 4 runs (48 atoms): 178 to 407 s each on 8 vCPUs (AMD EPYC).", "DD-RSH-CAM band edges of the host in our DFT code (24 atoms): 45 s on 16 vCPUs (AMD EPYC).", "DD-RSH-CAM relaxation of the host's own cell in our DFT code (24 atoms): 362 s on 8 vCPUs (Intel Xeon).", "DD-RSH-CAM band edges of the host in our DFT code (24 atoms): 157 s on 8 vCPUs (Intel Xeon).", "HSE06 single point of a reference in our DFT code, 2 runs (2 to 3 atoms): 17 to 18 s each on 8 vCPUs (AMD EPYC).", "r²SCAN+rVV10 single point, with a search for lower states, in our DFT code, 4 runs (48 atoms): 36 to 100 s each on 8 vCPUs (AMD EPYC, Intel Xeon).", "r²SCAN+rVV10 single point of a reference in our DFT code, 2 runs (2 to 3 atoms): 3 to 10 s each on 8 vCPUs (AMD EPYC).", "G₀W₀ of the host in our DFT code (24 atoms): 38 s on 16 vCPUs (AMD EPYC).", "G₀W₀ of a doped supercell in our DFT code, 2 runs (48 atoms): 147 to 149 s each on 16 vCPUs (AMD EPYC)."]}